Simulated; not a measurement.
{"formula": "SrYF5", "space_group": "C2/c", "property": "point defect", "of": {"defect": "Y vacancy"}, "method": {"name": "r²SCAN supercell at one k-point, searched from several starting structures in PBEsol, corrected for its size, and set against HSE06's band edges", "program": "VASP 6.6.1, with our DFT code for the band edges and the permittivity, and pydefect 0.10.1 for the correction"}, "notes": ["Charges from +3 to −3 were calculated, in a supercell of 56 atoms whose images lie 9.8 Å apart. There, at one mean-value k-point, away from Γ, VASP relaxed 53 defect structures with PBEsol, and then, with r²SCAN, the best at each charge that the defect held. A relaxation stops, often at its first step in the second functional, once it is predicted to gain under 4 meV more in the first or 8 meV in the second, and that gain is counted. One that runs out of steps may have up to 50 meV left. The size correction (after Kumagai and Oba) uses a static permittivity of 8 to 32 by axis.", "The remaining notes are on the crystal's structure and ground state.", "The gap of a halide in r²SCAN is typically 25 to 35% too narrow, by our tests."], "caution": "Some of these results are doubtful; see the notes after them.", "structure": {"cell": {"a": 4.289, "b": 15.66, "c": 5.673, "beta": 93.2}, "sites": [["Sr", "4e", 0, 0.1766, 0.25], ["Y", "4e", 0, 0.4239, 0.25], ["F", "4e", 0, 0.8757, 0.25], ["F", "8f", 0.0081, 0.3106, 0.0007], ["F", "8f", 0.2354, 0.4617, 0.6028]], "relaxed_in": "r²SCAN", "starting_structure": "a calculated one, made by putting other elements into a structure from the Materials Project or the Crystallography Open Database and relaxing it with the learned potential PET-OMat"}, "values": {"host_band_gap_eV": 9.48, "stable_charges": null, "transition_levels": [{"charges": "+2/+1", "above_valence_band_eV": null, "below_conduction_band_eV": null}, {"charges": "+1/0", "above_valence_band_eV": null, "below_conduction_band_eV": null}, {"charges": "0/-1", "above_valence_band_eV": 1.74, "below_conduction_band_eV": 7.74}, {"charges": "-1/-2", "above_valence_band_eV": 1.89, "below_conduction_band_eV": 7.59}, {"charges": "-2/-3", "above_valence_band_eV": 2.72, "below_conduction_band_eV": 6.76}], "formation_energy_with_fermi_level_at_valence_band_top_eV": {"+2": 3.54, "+1": null, "0": 5.85, "-1": 7.59, "-2": 9.48, "-3": 12.2}, "formation_energy_with_fermi_level_in_mid_gap_eV": -2.02, "growth_for_these_energies": {"favours_the_defect": "most", "chemical_potentials_from_elements_at_0_K_eV": {"Y": -14.67}, "in_equilibrium_with": ["the phases into which the crystal would decompose, in its place", "F₂ gas at 1000 K and 1 bar", "solid YF₃ from the Materials Project"]}, "opposite_growth": {"chemical_potentials_from_elements_at_0_K_eV": {"Y": 0.0}, "in_equilibrium_with": ["the phases into which the crystal would decompose, in its place", "elemental Y"], "adds_to_formation_energy_eV": 14.68}, "unpaired_electrons": {"+2": 1, "+1": 0, "0": 1, "-1": 2, "-2": 1, "-3": 0}, "capture_of_a_carrier": {"charge_before": -2, "captures": "electron", "zero_phonon_line_eV": 6.76, "relaxation_energy_eV": 2.91, "mean_phonon_energy_meV": 52, "huang_rhys_factor": 55.9, "classical_barrier_to_nonradiative_capture_eV": 1.28, "emission_peak_if_radiative_eV": 3.85, "emission_width_at_300_K_eV": 1.05}}, "ground_state": {"method": "r²SCAN", "program": "our DFT code", "energy_above_hull_meV_per_atom": 16, "magnetic_order": "none"}, "notes_on_the_results": {"notes": ["Aligned by the mean electrostatic potential, HSE06's valence-band top lies 1.06 eV below r²SCAN's, and its conduction-band bottom 0.38 eV above r²SCAN's, whose gap is 8.04 eV with the supercell's settings. Unless it is said below, a deep level stays put while those edges move, so its depth changes by that edge's shift.", "At a charge of −3, its 8 nearest F (at first 2.24 to 2.27 Å away) move about 0.3 Å outwards. At a charge of −2, with one unpaired electron and 95% of the atoms' spin on two F, its 8 nearest F (at first 2.24 to 2.27 Å away) move by up to 0.4 Å outwards and 0.1 Å inwards. At a charge of −1, with two unpaired electrons and 48% of the atoms' spin on two F, its 8 nearest F (at first 2.24 to 2.27 Å away) move by up to 0.3 Å outwards and 0.2 Å inwards. At a charge of 0, with one unpaired electron and 94% of the atoms' spin on two F, one F atom nearby moves 1.7 Å, and then has 1 F at 1.62 Å, while one other F atom moves 1.0 Å towards the site. At a charge of +2, with one unpaired electron and 75% of the atoms' spin on two F, one F atom nearby moves 1.8 Å, and then has 1 F at 1.54 Å, while 2 other F atoms move 0.9 to 1.3 Å, and 4 atoms have between them formed 2 F–F bonds of 1.54 to 1.58 Å.", "At a charge of +1 it or the atoms near it can rearrange, but the best such structure that was found misses being stable by 0.17 eV where it comes nearest: one F atom nearby moves 1.8 Å, and then has 1 F at 1.55 Å, and 4 atoms have between them formed 2 F–F bonds of 1.43 to 1.55 Å.", "These energies put the crystal 16 meV per atom above its competing phases of other formulas, which is within the functional's error, so it is taken as level with them, which narrows the chemical potentials' range or fixes them.", "At a charge of −2 the defect can capture an electron from the conduction-band bottom, which frees 6.76 eV. The atoms then move, by 6.0 amu^½ Å in mass-weighted distance, and give 2.91 eV to phonons, so the emission peaks at 3.85 eV. Of that relaxation, 0.73 eV is the correction for the cell's size, mostly for the ions' polarisation beyond it. The motion and its forces are only those within the cell. By the forces that set off that motion, the phonons' mean energy is 52 meV, and so the Huang–Rhys factor is 56. That makes the band 0.92 eV wide at half its height in the cold, and 1.05 eV at 300 K. The two states' parabolas cross 1.3 eV up, which is the classical barrier to capture without light. Any error in HSE06's gap passes into these energies. Stiff modes rule the phonons' mean energy, so the Huang–Rhys factor is a lower bound. The electron is taken from its band's edge, though by this method it first traps itself in this crystal, by 1.15 eV, which would lower the zero-phonon line by as much. In our tests in GaN, this method's emission peaks were 0.15 to 0.9 eV too low.", "At a charge of +1 and −1 at least one starting structure didn't settle, or rearranged the whole cell, and is left out. At a charge of −1 or above, the vacancy's holes can bond the anions around it in many ways. So further starting structures brought those anions together, or moved one towards the empty site. The most promising new structures, if any, were also relaxed in r²SCAN, and count where it finds them clearly lower. A still lower one isn't ruled out.", "The closed shell at a charge of +1 came out unstable beside a stable open one, from whose structure it wasn't started. So a lower form or spin of it may have been missed, and its energy and levels aren't settled.", "These numbers aren't settled, and are only for information. The charges that came out stable are +2, 0, −1, −2 and −3. With the Fermi level at the valence-band top, the formation energy came out at 4.86 eV at a charge of +1. Counted from the valence-band top, the runs put the level (+2/0) at 1.15 eV.", "With the Fermi level at the valence-band top, the formation energy is 5.49 eV at a charge of +3. By these runs that charge is never stable, and in a larger cell the defect may not keep it.", "F₂ is taken as no richer than at 1000 K and 1 bar, and all else is at 0 K. With the Fermi level less than 5.42 eV below the conduction-band bottom its energy is below zero, so it would form until it had pushed the Fermi level back.", "The size correction reaches 2.5 eV, so the energy at a charge of −3 is less sure. The charge −1 is stable by only 0.08 eV, which is within this method's error, so it may not be stable at all. Each charge's spin was chosen at a k-point that splits degenerate levels, and in PBEsol unless another came close there, so a higher one may be the true one. Only the nearest neighbours are listed, so longer bonds may be left out. HSE06 often makes so wide a gap too narrow, by a few tenths of an eV or, in the widest, by over 2 eV, so levels may lie further from one edge or both than is given, and one just inside the true gap may be missed. The edges' error also passes into the formation energies of charged states, and of those with a shallow or localised carrier."], "on_the_method": {"known_error": "This sort of defect wasn't checked systematically, but donors' levels deeper than 0.1 eV were 0.4 eV from measured ones on average, and anion vacancies' 0.6 eV; formation energies were 0.5 eV off for Schottky and Frenkel pairs, nearly all in halides, and a like calculation of neutral oxygen vacancies was 0.8 eV off."}}, "run_times": {"this_property": ["Our DFT code, r²SCAN single point (14 atoms, 48 k-points): 7 s on 4 vCPUs (AMD EPYC).", "Our DFT code, HSE06 single point with band energies (14 atoms, 36 k-points, bands at 3 k-points): 39 s on 16 vCPUs (AMD EPYC).", "Our DFT code, r²SCAN single point with band energies (14 atoms, 108 k-points, bands at 4 k-points): 11 s on 4 vCPUs (AMD EPYC).", "Our DFT code, r²SCAN DFPT Γ-point phonons, permittivity and Born charges with their ground state (14 atoms, 48 k-points, further k-points of its own for the field's response): 29 s on 16 vCPUs (AMD EPYC).", "pydefect, finite-size charge corrections, 55 runs: 2 to 3 s each on 4 vCPUs, summing to 2.1 min.", "Its runs, timed or not, include those on the perfect crystal, and any on an element, but not those behind its hull of competing phases."]}}